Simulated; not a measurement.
{"formula": "Na2UGeSe4", "space_group": "P2/m", "property": "relaxed structure and formation energy", "method": {"name": "r²SCAN+rVV10", "program": "dft", "known_error": "On compounds of Pa to Cm in our tests, with or without rVV10, it missed over 50 measured formation enthalpies by 0.07 to 0.08 eV per atom and 147 volumes by 2.2% on average. Its competing phases and elements may have used any of our builds. Put on one zero, their energies agreed within 0.13 meV per atom in nine of ten, but about one magnetic run in fifty ended in another state."}, "notes": ["A learned potential took the relaxation's first steps, and DFT finished it. No distortion of lower symmetry was looked for, except any that an order of spins or orbitals brings, so the crystal may be unstable against one.", "The values with spin–orbit coupling rest on a further run, with no atom moved and the spins started along c. All the others leave it out. With Pa to Cm we haven't tested the coupling's effect on the formation energy against measurement, and it can differ much between functionals and between programs.", "In our tests the cohesive energies of Th to Cm missed by up to 1 eV per atom.", "A label such as Na1 counts that element's sites, in the structure's order.", "The formation energy is relative to bcc Na, α-U, diamond Ge and trigonal Se.", "Our list of phases has no other structure of this formula, so none was compared.", "A partly filled 5f shell has several states in r²SCAN, and a calculation can end in one that is up to 0.1 eV per atom above the lowest, with another gap and another ranking of the magnetic orders.", "The moments on uranium are the spins alone, without the orbital moment, which opposes the spin and is usually as large or larger. The real moments on uranium, and their order, may be quite different, or they may vanish.", "Uranium has no stable isotope, so this crystal is radioactive.", "Its gap is called direct or indirect in the zone of the magnetic cell, which is twice as large as the crystal's primitive cell and folds its bands. r²SCAN puts the filled 5f levels of uranium too high and the empty ones too low, so the real gap may be much wider than r²SCAN's.", "r²SCAN+rVV10 can choose the wrong magnetic order, or give one to a crystal that really has none."], "structure": {"cell": {"a": 7.139, "b": 4.147, "c": 7.132, "beta": 109}, "sites": [["Na", "1a", 0, 0, 0], ["Na", "1e", 0.5, 0.5, 0], ["U", "1f", 0, 0.5, 0.5], ["Ge", "1g", 0.5, 0, 0.5], ["Se", "2m", 0.2456, 0, 0.7314], ["Se", "2n", 0.2535, 0.5, 0.2745]], "relaxed_in": "r²SCAN+rVV10", "before_relaxation": {"source": "a calculated one from the Alexandria database", "space_group": "P2/m", "cell": {"a": 7.222, "b": 4.147, "c": 7.26, "beta": 108.65}, "sites": [["Na", "1a", 0, 0, 0], ["Na", "1e", 0.5, 0.5, 0], ["U", "1f", 0, 0.5, 0.5], ["Ge", "1g", 0.5, 0, 0.5], ["Se", "2m", 0.2419, 0, 0.7264], ["Se", "2n", 0.2536, 0.5, 0.278]]}}, "values": {"formation_energy_eV_per_atom": -1.172, "energy_above_hull_meV_per_atom": 38, "cohesive_energy_eV_per_atom": 4.07, "band_gap_eV": 0.58, "gap_is_direct": false, "least_direct_gap_eV": 0.78, "density_g_per_cm3": 5.59, "volume_Å3_per_atom": 24.96, "magnetic_order": "antiferromagnetic", "kind_of_order_is_decided_in_this_method": true, "net_moment_μB_per_formula_unit": 0.0, "formation_energy_with_spin_orbit_eV_per_atom": -1.169, "band_gap_with_spin_orbit_eV": 0.57, "dimensions_of_bonding": 3, "is_polar": false, "nearest_neighbours_Å": {"U–Se": 2.79, "Ge–Se": 2.82, "Na–Se": 2.99}, "neighbours": {"Na1": "6 Se (2 at 2.99 and 4 at 3.02 Å) [NaSe₆ octahedron, angles 86 to 94°]", "Na2": "6 Se (4 at 3.00 and 2 at 3.03 Å) [NaSe₆ octahedron, angles 87 to 93°]", "U": "6 Se (2 at 2.79 and 4 at 2.87 Å) [USe₆ octahedron, angles 87 to 93°]", "Ge": "6 Se (2 at 2.82 and 4 at 2.85 Å) [GeSe₆ octahedron, angles 86 to 94°]", "Se1": "1 Ge at 2.82 Å, 2 U at 2.87 Å and 3 Na (1 at 2.99 and 2 at 3.00 Å)", "Se2": "1 U at 2.79 Å, 2 Ge at 2.85 Å and 3 Na (2 at 3.02 and 1 at 3.03 Å)"}, "lowest_mixture_of_other_formulas": [{"formula": "Na2USe3", "space_group": "C2/m", "share_of_atoms": 0.75, "formation_energy_eV_per_atom": -1.532, "structure_is_by_analogy": true}, {"formula": "GeSe", "space_group": "R-3m", "share_of_atoms": 0.25, "formation_energy_eV_per_atom": -0.242, "structure_is_from": "Alexandria"}], "energy_above_that_mixture_meV_per_atom": 38}, "notes_on_the_results": {"notes": ["The hull is built from a list of measured and predicted phases of these elements, in the same method. Most of those were relaxed by a learned potential and then loosely by DFT, which in a few left the potential's cell as it was. Where a further search of such a phase's structure and magnetic order ended lower and lowers the hull, that result counts.", "Through its 6 Se, Na1 shares edges with 6 Na, 4 U and 2 Ge, and corners with 6 Ge. Through its 6 Se, Na2 shares edges with 6 Na, 2 U and 4 Ge, and corners with 6 U. Through its 6 Se, U shares edges with 6 Na, 2 U and 4 Ge, and corners with 6 Na. Through its 6 Se, Ge shares edges with 6 Na, 4 U and 2 Ge, and corners with 6 Na.", "The GeSe in the mixture lies 29 meV per atom below a measured form, which is in space group Pnma (COD 1528768).", "Spin–orbit coupling changes the gap by at most a third, and on average narrows the direct gaps by under a third of the least one, so the bands are taken not to be inverted by it."]}, "run_times": {"relaxation_and_ground_state": ["The learned potential PET-OMat, first guess at the structure, which DFT may not use (8 atoms): 7 s on 4 vCPUs (Intel Xeon).", "r²SCAN+rVV10 single point, 10 runs (8 atoms): from 8 s (54 k-points, light settings) to 26 s (72 k-points, spin-polarised, light settings) on 4 vCPUs (Intel Xeon), summing to 3.2 min.", "r²SCAN+rVV10 single point, 12 runs (spin-polarised): from 8 s (16 atoms, 36 k-points, light settings) to 50 s (16 atoms, 120 k-points) on 16 vCPUs (Intel Xeon), summing to 3.9 min.", "r²SCAN+rVV10 relaxation (8 atoms, 96 k-points, spin-polarised, 6 steps): 2.5 min on 16 vCPUs (Intel Xeon).", "r²SCAN+rVV10 single point with band energies, 3 runs (16 atoms, spin-polarised): from 18 s (36 k-points, bands at 12 k-points) to 44 s (120 k-points, bands at 35 k-points) on 16 vCPUs, summing to 86 s.", "r²SCAN+rVV10+SOC single point with band energies, 2 runs (16 atoms, 36 k-points): 51 s (bands at 12 k-points) and 86 s (with a search for the band edges over many further k-points) on 16 vCPUs (Intel Xeon).", "Together these used 2.9 vCPU-hours."]}}